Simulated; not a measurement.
{"formula": "BaCo4Sb2O12", "space_group": "I4/m", "property": "relaxed structure and formation energy", "method": {"name": "r²SCAN+U (U = 2.3 eV on Co)", "program": "dft", "known_error": "On oxides and halides with a U in our tests, it missed measured formation enthalpies by 0.03 eV per atom and volumes by 1% on average. Its competing phases and elements may have used any of our builds. Put on one zero, their energies agreed within 0.13 meV per atom in nine of ten, but about one magnetic run in fifty ended in another state."}, "notes": ["A learned potential took the relaxation's first steps, and DFT finished it. No distortion of lower symmetry was looked for, except any that an order of spins or orbitals brings, so the crystal may be unstable against one.", "The values with spin–orbit coupling rest on a further run, with no atom moved. All the others leave it out.", "The hull is built from a list of measured and predicted phases of these elements, in the same method. Most of those were relaxed by a learned potential and then loosely by DFT, which in a few left the potential's cell as it was.", "The energies of the metals with a U, and of O₂, F₂ and Cl₂, each have a shift that is fitted to measured formation enthalpies.", "A label such as O1 counts that element's sites, in the structure's order.", "The formation energy is relative to bcc Ba, Co's fitted energy, rhombohedral Sb and O₂'s fitted energy.", "Our list of phases has no other structure of this formula, so none was compared.", "In a compound of low-spin Fe, Co or Ni without moments, the gap in r²SCAN+U can be too wide as well as too narrow."], "structure": {"cell": {"a": 9.834, "c": 8.823}, "sites": [["Ba", "4e", 0, 0, 0.2115], ["Co", "16i", 0.1522, 0.3292, 0.1662], ["Sb", "8h", 0.1601, 0.6463, 0], ["O", "8h", 0.1486, 0.1983, 0], ["O", "8h", 0.1594, 0.4492, 0], ["O", "16i", 0.0402, 0.6708, 0.1741], ["O", "16i", 0.1554, 0.2006, 0.332]], "relaxed_in": "r²SCAN+U (U = 2.3 eV on Co)", "before_relaxation": {"source": "a guess, made by putting other elements into another crystal's structure, and relaxing or resizing it with learned potentials", "space_group": "I4/m", "cell": {"a": 9.833, "c": 8.8}, "sites": [["Ba", "4e", 0, 0, 0.212], ["Co", "16i", 0.1517, 0.3299, 0.1665], ["Sb", "8h", 0.1598, 0.647, 0], ["O", "8h", 0.1488, 0.1993, 0], ["O", "8h", 0.1598, 0.4489, 0], ["O", "16i", 0.0396, 0.6736, 0.1754], ["O", "16i", 0.1562, 0.2012, 0.3316]]}}, "values": {"formation_energy_eV_per_atom": -1.666, "energy_above_hull_meV_per_atom": 7, "band_gap_eV": 2.36, "gap_is_direct": false, "least_direct_gap_eV": 2.38, "density_g_per_cm3": 6.29, "volume_Å3_per_atom": 11.23, "magnetic_order": "none", "formation_energy_with_spin_orbit_eV_per_atom": -1.662, "band_gap_with_spin_orbit_eV": 2.35, "least_direct_gap_with_spin_orbit_eV": 2.38, "dimensions_of_bonding": 3, "is_polar": false, "nearest_neighbours_Å": {"Co–O": 1.88, "Sb–O": 1.94, "Ba–O": 2.71}, "neighbours": {"Ba": "8 O (4 at 2.71 and 4 at 3.07 Å) [4 more O at 3.28 Å]", "Co": "6 O at 1.88 to 1.95 Å [CoO₆ octahedron, angles 80 to 99°]", "Sb": "6 O at 1.94 to 2.05 Å [SbO₆ octahedron, angles 80 to 104°]", "O1": "2 Co at 1.95 Å, 1 Sb at 2.05 Å and 2 Ba at 3.07 Å", "O2": "2 Co at 1.88 Å and 1 Sb at 1.94 Å", "O3": "2 Co at 1.89 and 1.92 Å and 1 Sb at 1.95 Å", "O4": "2 Co at 1.91 and 1.93 Å, 1 Sb at 2.02 Å and 1 Ba at 2.71 Å"}, "shortest_distances_of_other_pairs_Å": {"Co–Co": 2.88, "Co–Sb": 2.95, "Ba–Co": 3.59, "Ba–Ba": 3.73}, "lowest_mixture_of_other_formulas": [{"formula": "Co3O4", "space_group": "Fd-3m", "share_of_atoms": 0.491, "formation_energy_eV_per_atom": -1.309, "structure_is_from": "the Materials Project"}, {"formula": "BaSb2O6", "space_group": "P-31m", "share_of_atoms": 0.474, "formation_energy_eV_per_atom": -2.174, "structure_is_from": "the Materials Project"}, {"formula": "O2", "share_of_atoms": 0.035}], "energy_above_that_mixture_meV_per_atom": 7}, "notes_on_the_results": {"notes": ["Through its 8 O, Ba shares a face with 1 Ba, edges with 4 Co, and corners with 8 Co and 8 Sb. Through its 6 O, Co shares edges with 1 Ba, 2 Co and 2 Sb, and corners with 2 Ba, 2 Co (Co–O–Co 134°) and 2 Sb. Through its 6 O, Sb shares edges with 4 Co, and corners with 4 Ba and 4 Co.", "The relaxed crystal is itself among the listed phases, one built by analogy with a form of BaAl₄Sb₂O₁₂.", "This is the lowest state found from six collinear starts. With the two compared states relaxed and with the full k-points, this state lies 354 meV per Co below parallel spins. Of the final runs with clear moments, the lowest is antiferromagnetic, with moments of up to 3.0 μB, and lies 282 meV per Co above the ground state.", "Occupations of the d shells' natural orbitals, out of 1 for each spin, with U = 2.3 eV on Co: Co, 1.00, 0.99 × 2, 0.33, 0.32 in both spins.", "A run that starts from free atoms' orbitals, with high parallel spins, ends instead in another insulating state with moments of 3.0 μB. That lies 182 meV per atom above the lowest state that a search of the orbitals finds, with both on a starting guess that a learned potential had relaxed and DFT hadn't.", "The band gap is indirect, from the zone-boundary point k = (1, 0, 0) to a point near k = (0.33, 0.47, 0). The least direct gap lies at a point near k = (0.37, 0.5, 0). Here k is in the reciprocal axes of the conventional cell."]}, "run_times": {"relaxation_and_ground_state": ["The learned potential PET-OMat, first guess at the structure, which DFT may not use (38 atoms): 9 s on 4 vCPUs (Intel Xeon).", "r²SCAN+U single point, 11 runs: from 13 s (38 atoms, 3×3×3 k-mesh, spin-polarised) to 63 s (38 atoms, 96 k-points, spin-polarised) on 16 vCPUs (AMD EPYC), summing to 5.2 min.", "r²SCAN+U single point, 2 runs (38 atoms, 3×3×3 k-mesh): 14 s (light settings) and 16 s on 4 vCPUs (AMD EPYC).", "r²SCAN+U search for the lowest filling of the orbitals, 2 runs (38 atoms, 2×2×2 k-mesh, spin-polarised, light settings): 9.8 to 10 min each on 16 vCPUs (AMD EPYC).", "r²SCAN+U relaxation, 4 runs (38 atoms): from 21 s (96 k-points, 5 steps) to 45 s (3×3×3 k-mesh, spin-polarised, 7 steps) on 16 vCPUs (AMD EPYC), summing to 2.3 min.", "r²SCAN+U single point with band energies, 3 runs (38 atoms, 96 k-points): from 24 s (bands at 34 k-points) to 32 s (bands at 55 k-points) on 16 vCPUs (AMD EPYC), summing to 84 s.", "r²SCAN+U+SOC single point with band energies (38 atoms, 3×3×3 k-mesh, bands at 12 k-points): 31 s on 16 vCPUs (AMD EPYC).", "Together these used 7.8 vCPU-hours."]}}